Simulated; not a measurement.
{"formula": "C8H16Ba2O14", "space_group": "P-1", "property": "Bader charges", "method": {"name": "r²SCAN+rVV10, with Bader's analysis of the density", "program": "our DFT code", "known_error": "In our tests on over 100 crystals, our DFT code's and VASP's mean charges of an element differed by 0.01 e in the median, and by about 0.3 e at most, in perchlorates, where our DFT code's match a calculation with all the electrons."}, "notes": ["Sites are numbered by element in the order of the structure's list, and are given only where an element's atoms differ by 0.05 e or more.", "A Bader charge is not an oxidation state: in a salt it's usually smaller, and in an alloy it also counts how the atoms share the space.", "Our own script averages the atoms' charges, and gives any maximum of the density on a bond between two like atoms of a non-metal or metalloid to those atoms.", "The remaining notes are on the crystal's structure and ground state.", "The gap in r²SCAN+rVV10 is typically 20 to 30% too narrow, by our tests."], "structure": {"cell": {"a": 6.256, "b": 7.873, "c": 8.888, "alpha": 104.29, "beta": 103.46, "gamma": 106.18}, "sites": [["Ba", "2i", 0.1492, 0.2654, 0.4223], ["H", "2i", 0.1867, 0.7239, 0.9758], ["H", "2i", 0.1842, 0.145, 0.8334], ["H", "2i", 0.2215, 0.3791, 0.0557], ["H", "2i", 0.2353, 0.0638, 0.9746], ["H", "2i", 0.2734, 0.8965, 0.4221], ["H", "2i", 0.3704, 0.0398, 0.6004], ["H", "2i", 0.3884, 0.0173, 0.2026], ["H", "2i", 0.4497, 0.7764, 0.7615], ["C", "2i", 0.1107, 0.5715, 0.9376], ["C", "2i", 0.1605, 0.4967, 0.081], ["C", "2i", 0.1678, 0.4879, 0.7864], ["C", "2i", 0.3185, 0.6394, 0.2459], ["O", "2i", 0.1648, 0.027, 0.856], ["O", "2i", 0.1736, 0.5782, 0.6853], ["O", "2i", 0.1979, 0.334, 0.7606], ["O", "2i", 0.2232, 0.9589, 0.51], ["O", "2i", 0.3718, 0.8117, 0.2611], ["O", "2i", 0.3857, 0.1403, 0.2016], ["O", "2i", 0.3797, 0.5809, 0.3624]], "relaxed_in": "r²SCAN+rVV10", "starting_structure": "a measured one from the Crystallography Open Database"}, "values": {"mean_charges_e": {"Ba": 1.71, "H": 0.49, "C": 0.85, "O": -1.29}, "charges_of_unlike_sites_e": {"H1": 0.07, "H2": 0.63, "H3": 0.06, "H4": 0.62, "H5": 0.62, "H6": 0.63, "H7": 0.63, "H8": 0.63, "C1": -0.01, "C2": 0.0, "C3": 1.7, "C4": 1.72}, "mean_basin_volumes_Å3": {"Ba": 23.9, "H": 2.9, "C": 6.3, "O": 17.1}}, "ground_state": {"method": "r²SCAN+rVV10", "program": "our DFT code", "energy_above_hull_meV_per_atom": 88, "magnetic_order": "none"}, "run_times": {"this_property": ["Our DFT code, r²SCAN+rVV10 single point with Bader charges (40 atoms, 120 k-points): 24 s on 16 vCPUs (AMD EPYC)."]}}